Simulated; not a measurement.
{"formula": "Ba2Sc2O5", "space_group": "C2/c", "property": "band gap under pressure", "method": {"name": "r²SCAN, from cells of slightly less and more volume with the shape and atoms relaxed, at 0 K", "program": "dft", "known_error": "In our tests of r²SCAN on nine mostly stiff crystals without moments, the gap's dE/d ln V was on average 1.0 eV from the measured one and its dE/dP 7 meV per GPa, though a soft crystal's error per GPa can be many times that."}, "notes": ["The remaining notes are on the crystal's structure and ground state.", "The gap in r²SCAN is typically 20 to 30% too narrow, by our tests."], "caution": "Some of these results are doubtful; see the notes after them.", "values": {"gap_slope_with_pressure_meV_per_GPa": 11.3, "gap_slope_with_log_volume_eV": -0.66, "least_direct_gap_slope_with_log_volume_eV": -1.51, "hydrostatic_bulk_modulus_GPa": 58.8}, "structure": {"cell": {"a": 9.441, "b": 8.231, "c": 8.165, "beta": 91.52}, "sites": [["Ba", "8f", 0.2419, 0.4498, 0.3106], ["Sc", "8f", 0.0325, 0.2365, 0.0173], ["O", "4a", 0, 0, 0], ["O", "4c", 0.25, 0.25, 0], ["O", "4e", 0, 0.2841, 0.25], ["O", "8f", 0.1217, 0.3466, 0.5947]], "relaxed_in": "r²SCAN", "starting_structure": "a calculated one from the Materials Project"}, "ground_state": {"method": "r²SCAN", "program": "dft", "energy_above_hull_meV_per_atom": 145, "band_gap_eV": 3.85, "magnetic_order": "none"}, "notes_on_the_results": {"notes": ["With 2% less and more volume (steps of 0.02 in ln V), and the shape and atoms relaxed, the pressure changes by +1.21 and −1.15 GPa, which is a bulk modulus of 58.8 GPa. Each 1% of volume changes a by −0.05%, b by 0.68% and c by 0.38%, and the angles too.", "The r²SCAN gap changes by +13 meV when squeezed and by −13 meV when stretched, so dE/d ln V is −0.66 eV and dE/dP is 11.3 meV per GPa.", "The least direct gap changes by +30 meV when squeezed and by −31 meV when stretched, so its dE/d ln V is −1.51 eV and its dE/dP is 25.6 meV per GPa.", "A slope of under 1 eV in the volume is within the method's error, so even its sign is unsure.", "The remaining notes are on the crystal's structure and ground state.", "Another structure of this formula, one from the Materials Project in space group Pbam, lies 127 meV per atom below the crystal."]}, "run_times": {"this_property": ["r²SCAN relaxation in a fixed cell, 9 runs (18 atoms, 128 k-points): from 9 s (2 steps) to 28 s (4 steps) on 16 vCPUs (AMD EPYC), summing to 2.9 min.", "r²SCAN single point with band energies, 3 runs (18 atoms, 32 k-points, bands at 44 k-points): 9 s each on 16 vCPUs (AMD EPYC), summing to 27 s.", "Together these used 54 vCPU-minutes."]}}